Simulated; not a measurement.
{"material": "amorphous Hf₀.₉Sc₀.₁O₁.₉₅ on InSb", "family": "amorphous insulators on silicon, germanium and other cubic channels", "design": {"channel": "InSb", "host": "Hf", "guest": "Sc", "share": 0.1, "nitrogen": 0}, "what": "one periodic stack of amorphous Hf₀.₉Sc₀.₁O₁.₉₅ and InSb(001), with two interfaces", "formula": "Hf54In48Sc6O129Sb40", "method": "A stack is periodic, with two abrupt interfaces on InSb(001), and has no native oxide, interlayer, hydrogen or fixed charge. Both of the channel's faces end in In. The insulator has just enough extra anions to take the electrons of the faces' cut bonds. The insulator was melted and quenched between the faces by the learned potential PET-MAD, with every mass set to 25 u, under restraints that keep the channel whole, its back bonds free of anions, the anions apart and the film unpolarised. Then r²SCAN relaxed it for up to about eight steps at one k-point, with the channel's inner planes held, and lined up the two sides by the potentials at their atoms. The insulator's edges are medians over 6 cells of the glass alone, which PET-MAD quenched and r²SCAN relaxed. They are from PBE0 with 1/ε∞ of exact exchange, in one snapshot of PET-MAD's zero-point and 300 K vibrations. The channel's edges are HSE06's at r²SCAN's lattice, with the valence edge raised as spin–orbit coupling raises r²SCAN's. The code is our DFT code, but for the channel's lattice and spin–orbit shift and the glass's ε∞, which are VASP's.", "check_against_measurements": {"summary": "This method failed its check, against internal photoemission from one group on 12 channels and photoemission from seven groups on silicon. Between channels, a change in the insulator's conduction edge over the channel's valence edge was 0.68 eV off (root mean square), where 0.5 was allowed and predicting no change gives 0.70. A change of insulator was 0.69 eV off for electrons, against 0.64, and 0.87 for holes, against 0.92. Without silica, both were about twice as far off as predicting no change. Against internal photoemission, the conduction edges of insulators other than silica lay 0.5 eV too low on silicon, on average, and 0.5 eV too high on germanium. Barriers for holes were 0.7 eV too high on average, and Al₂O₃'s and HfO₂'s on silicon 0.9 to 2.3 eV too high. Nine of the alloy channels weren't compared, SiGe among them. The channel's gap, which the barrier for electrons subtracts, is unchecked, as are the density, the permittivity and the bonds.", "properties": {}}, "caveats": ["The potential feels no long-range field, and it sets where the ions near the interface end up, and so the interface's dipole. Melting eight pairs again in r²SCAN moved their mean barriers by up to 0.7 eV, and the standard errors leave that out.", "A stack has a gap if r²SCAN gives it over 0.3 eV at its one k-point. The others are averaged in, and the mean is unsound if they are the majority.", "By our own rule, a cell is partly crystallised if its cations' strongest Bragg peak is over half a perfect crystal's. Glassy ones have 0.15 to 0.4 of it, and some lie between.", "The hybrid's gaps of these glasses can miss those of real films by about 2 eV either way. Silica's is 9.9 eV against a measured 8.9 (Afanas'ev and Stesmans, 2000)."], "caution": "Some of these results are doubtful; see the notes after them.", "this_stack": {"electron_barrier_ev": 2.933, "hole_barrier_ev": 3.111, "r2scan_gap_at_one_k_point_ev": 1.022}, "mean_of_all_stacks": {"electron_barrier_ev": 3.158, "hole_barrier_ev": 2.886, "percent_with_a_gap": 100.0}, "partly_crystallised": false, "strongest_bragg_peak_of_the_cations": 0.172, "mean_atom_of_the_channel_faces": {"bonds_to_insulator_anions": 2.5, "bonds_to_insulator_cations": 0.062, "bonds_along_the_face": 0.0, "share_with_under_four_bonds": 0.062}, "largest_force_left_ev_angstrom": 0.192, "quench_ps": 14.1, "structure_from_learned_potential": {"lattice_angstrom": [[13.113, 0.0, 0.0], [0.0, 13.113, 0.0], [0.0, 0.0, 32.423]], "sites_fractional": [["In", 0.9879, 0.9869, 0.4884], ["In", 0.2462, 0.3012, 0.5329], ["In", 0.9498, 0.4626, 0.5191], ["In", 0.295, 0.769, 0.5122], ["In", 0.4757, 0.9911, 0.4924], ["In", 0.7442, 0.2609, 0.4994], ["In", 0.4906, 0.4848, 0.4969], ["In", 0.7789, 0.7789, 0.5111], ["Sb", 0.1198, 0.3827, 0.4665], ["Sb", 0.349, 0.1398, 0.4593], ["Sb", 0.1403, 0.8638, 0.4553], ["Sb", 0.3767, 0.6312, 0.4531], ["Sb", 0.6167, 0.3686, 0.4473], ["Sb", 0.8729, 0.1369, 0.4509], ["Sb", 0.6315, 0.874, 0.4558], ["Sb", 0.8711, 0.6198, 0.4627], ["In", 0.0115, 0.2609, 0.4062], ["In", 0.252, 0.0027, 0.4048], ["In", 0.9996, 0.7447, 0.4069], ["In", 0.2414, 0.4996, 0.4079], ["In", 0.4852, 0.2339, 0.4036], ["In", 0.7498, 0.0007, 0.404], ["In", 0.505, 0.7532, 0.4041], ["In", 0.7513, 0.5044, 0.405], ["Sb", 0.125, 0.125, 0.3539], ["Sb", 0.375, 0.375, 0.3539], ["Sb", 0.125, 0.625, 0.3539], ["Sb", 0.375, 0.875, 0.3539], ["Sb", 0.625, 0.125, 0.3539], ["Sb", 0.875, 0.375, 0.3539], ["Sb", 0.625, 0.625, 0.3539], ["Sb", 0.875, 0.875, 0.3539], ["In", 0.0, 0.0, 0.3033], ["In", 0.25, 0.25, 0.3033], ["In", 0.0, 0.5, 0.3033], ["In", 0.25, 0.75, 0.3033], ["In", 0.5, 0.0, 0.3033], ["In", 0.75, 0.25, 0.3033], ["In", 0.5, 0.5, 0.3033], ["In", 0.75, 0.75, 0.3033], ["Sb", 0.125, 0.375, 0.2528], ["Sb", 0.375, 0.125, 0.2528], ["Sb", 0.125, 0.875, 0.2528], ["Sb", 0.375, 0.625, 0.2528], ["Sb", 0.625, 0.375, 0.2528], ["Sb", 0.875, 0.125, 0.2528], ["Sb", 0.625, 0.875, 0.2528], ["Sb", 0.875, 0.625, 0.2528], ["In", 0.0, 0.25, 0.2022], ["In", 0.25, 0.0, 0.2022], ["In", 0.0, 0.75, 0.2022], ["In", 0.25, 0.5, 0.2022], ["In", 0.5, 0.25, 0.2022], ["In", 0.75, 0.0, 0.2022], ["In", 0.5, 0.75, 0.2022], ["In", 0.75, 0.5, 0.2022], ["Sb", 0.125, 0.125, 0.1517], ["Sb", 0.375, 0.375, 0.1517], ["Sb", 0.125, 0.625, 0.1517], ["Sb", 0.375, 0.875, 0.1517], ["Sb", 0.625, 0.125, 0.1517], ["Sb", 0.875, 0.375, 0.1517], ["Sb", 0.625, 0.625, 0.1517], ["Sb", 0.875, 0.875, 0.1517], ["In", 0.0019, 0.9992, 0.0986], ["In", 0.2465, 0.2526, 0.0961], ["In", 0.0086, 0.4933, 0.1008], ["In", 0.2473, 0.7508, 0.1013], ["In", 0.4986, 0.0033, 0.0993], ["In", 0.7581, 0.2405, 0.1031], ["In", 0.4967, 0.4992, 0.104], ["In", 0.7572, 0.7436, 0.1026], ["Sb", 0.1351, 0.3961, 0.0422], ["Sb", 0.385, 0.1303, 0.0443], ["Sb", 0.14, 0.8811, 0.0458], ["Sb", 0.3874, 0.6326, 0.0543], ["Sb", 0.6205, 0.364, 0.0583], ["Sb", 0.8701, 0.1209, 0.0468], ["Sb", 0.6265, 0.8617, 0.0552], ["Sb", 0.8726, 0.6122, 0.0513], ["In", 0.9588, 0.3003, 0.0097], ["In", 0.3112, 0.966, 0.9923], ["In", 0.0208, 0.7261, 0.0085], ["In", 0.3005, 0.5555, 0.9815], ["In", 0.5334, 0.2586, 0.9896], ["In", 0.7496, 0.9687, 0.0015], ["In", 0.5253, 0.7364, 0.9953], ["In", 0.7039, 0.5117, 0.0074], ["O", 0.1869, 0.0607, 0.6057], ["O", 0.9737, 0.5627, 0.5698], ["Hf", 0.5289, 0.3763, 0.6502], ["O", 0.2104, 0.4018, 0.5885], ["O", 0.3792, 0.8721, 0.7227], ["O", 0.5519, 0.045, 0.8846], ["O", 0.1075, 0.2338, 0.548], ["O", 0.4297, 0.8616, 0.9763], ["Hf", 0.9491, 0.387, 0.7991], ["O", 0.213, 0.2925, 0.8996], ["Hf", 0.9383, 0.8839, 0.5766], ["Hf", 0.6428, 0.7424, 0.8066], ["O", 0.8495, 0.3931, 0.9739], ["Hf", 0.8518, 0.8904, 0.8904], ["Hf", 0.471, 0.595, 0.7652], ["Hf", 0.1041, 0.6344, 0.8944], ["O", 0.9007, 0.1834, 0.5927], ["O", 0.7997, 0.6863, 0.7799], ["O", 0.4765, 0.7129, 0.8027], ["O", 0.0071, 0.7611, 0.5568], ["O", 0.6821, 0.2041, 0.7402], ["O", 0.4748, 0.8324, 0.6474], ["O", 0.2301, 0.9258, 0.6659], ["Hf", 0.8622, 0.6648, 0.8444], ["O", 0.8332, 0.2571, 0.8036], ["O", 0.6208, 0.367, 0.8811], ["O", 0.098, 0.4268, 0.7927], ["O", 0.3144, 0.5496, 0.7705], ["Hf", 0.6431, 0.9883, 0.8327], ["Hf", 0.8813, 0.166, 0.8575], ["Hf", 0.1653, 0.574, 0.7897], ["O", 0.0285, 0.0024, 0.5537], ["O", 0.9981, 0.2759, 0.7596], ["Hf", 0.1078, 0.6592, 0.576], ["O", 0.0846, 0.7734, 0.7019], ["O", 0.8702, 0.9086, 0.5203], ["Hf", 0.5175, 0.9362, 0.9306], ["O", 0.9321, 0.0738, 0.7691], ["O", 0.2351, 0.0672, 0.8942], ["O", 0.139, 0.1585, 0.7252], ["Hf", 0.061, 0.2824, 0.9051], ["O", 0.5552, 0.573, 0.9016], ["O", 0.2165, 0.6419, 0.9379], ["Hf", 0.8881, 0.6421, 0.6146], ["O", 0.4136, 0.3853, 0.859], ["O", 0.0512, 0.8785, 0.6239], ["Hf", 0.504, 0.4363, 0.9121], ["Hf", 0.9685, 0.0654, 0.9444], ["O", 0.732, 0.5987, 0.6124], ["Sc", 0.3779, 0.623, 0.6595], ["O", 0.2653, 0.7042, 0.6888], ["Hf", 0.3039, 0.5186, 0.5725], ["O", 0.3677, 0.4255, 0.5312], ["Hf", 0.8703, 0.9272, 0.791], ["Hf", 0.7774, 0.2911, 0.5936], ["O", 0.3656, 0.9533, 0.8099], ["O", 0.2017, 0.7538, 0.7808], ["O", 0.2896, 0.3387, 0.7922], ["Hf", 0.7319, 0.3635, 0.9299], ["Hf", 0.0949, 0.8098, 0.8232], ["O", 0.6444, 0.8064, 0.7493], ["O", 0.4581, 0.3267, 0.7063], ["O", 0.0894, 0.4534, 0.6675], ["O", 0.7289, 0.1624, 0.6304], ["O", 0.6549, 0.6433, 0.9803], ["O", 0.0532, 0.9881, 0.7018], ["O", 0.8334, 0.3589, 0.5404], ["O", 0.3443, 0.2038, 0.5623], ["Sc", 0.9467, 0.3996, 0.6848], ["Hf", 0.5756, 0.6183, 0.5928], ["O", 0.8156, 0.776, 0.5797], ["O", 0.5244, 0.9903, 0.7047], ["O", 0.6357, 0.9641, 0.613], ["Hf", 0.4121, 0.2626, 0.8161], ["O", 0.6015, 0.4201, 0.961], ["O", 0.9941, 0.9422, 0.9042], ["O", 0.9533, 0.5854, 0.8854], ["O", 0.5781, 0.553, 0.5412], ["O", 0.5395, 0.5326, 0.6447], ["O", 0.0327, 0.4237, 0.9268], ["O", 0.7929, 0.0666, 0.704], ["O", 0.4564, 0.0639, 0.6236], ["O", 0.7077, 0.6551, 0.8523], ["O", 0.0657, 0.6553, 0.8267], ["Hf", 0.4004, 0.0187, 0.7518], ["Sc", 0.5888, 0.3367, 0.7453], ["O", 0.3333, 0.0781, 0.6956], ["O", 0.8333, 0.1236, 0.9158], ["O", 0.4429, 0.2818, 0.9382], ["Hf", 0.0503, 0.1355, 0.5833], ["O", 0.5571, 0.2586, 0.8035], ["O", 0.6925, 0.4023, 0.7867], ["O", 0.3486, 0.4687, 0.9293], ["O", 0.1054, 0.5818, 0.736], ["O", 0.0312, 0.126, 0.6458], ["O", 0.4262, 0.8567, 0.5279], ["O", 0.2316, 0.2285, 0.6477], ["Hf", 0.7678, 0.7452, 0.716], ["Hf", 0.2231, 0.385, 0.6508], ["O", 0.3797, 0.3643, 0.6286], ["O", 0.6206, 0.5978, 0.7776], ["O", 0.6612, 0.3891, 0.6134], ["O", 0.5446, 0.0369, 0.7815], ["O", 0.9888, 0.3036, 0.8507], ["Hf", 0.7634, 0.5302, 0.7659], ["O", 0.4128, 0.6187, 0.596], ["Hf", 0.6797, 0.1044, 0.9148], ["O", 0.2231, 0.9694, 0.7551], ["O", 0.803, 0.3047, 0.8812], ["O", 0.4792, 0.4399, 0.769], ["O", 0.2209, 0.589, 0.6229], ["Hf", 0.391, 0.9592, 0.6613], ["O", 0.6788, 0.2057, 0.5546], ["Hf", 0.134, 0.6186, 0.6779], ["O", 0.7055, 0.1443, 0.8508], ["O", 0.5943, 0.7951, 0.9325], ["O", 0.5277, 0.2364, 0.6223], ["O", 0.8766, 0.4329, 0.7405], ["O", 0.4702, 0.6622, 0.7107], ["O", 0.1749, 0.9344, 0.8439], ["Hf", 0.4039, 0.8213, 0.8363], ["O", 0.1909, 0.5305, 0.8598], ["Hf", 0.3296, 0.7552, 0.9255], ["O", 0.3484, 0.914, 0.6012], ["O", 0.8186, 0.743, 0.9026], ["O", 0.3145, 0.7214, 0.8654], ["O", 0.2362, 0.8646, 0.9484], ["O", 0.6458, 0.4029, 0.6954], ["Hf", 0.1515, 0.2763, 0.7665], ["O", 0.7382, 0.0165, 0.7802], ["O", 0.0388, 0.6687, 0.6334], ["O", 0.7438, 0.5924, 0.7082], ["Hf", 0.6028, 0.112, 0.5967], ["Hf", 0.2777, 0.4204, 0.8805], ["Hf", 0.1473, 0.9425, 0.9091], ["Hf", 0.9761, 0.8639, 0.6801], ["O", 0.6698, 0.2309, 0.9522], ["O", 0.1076, 0.0239, 0.9604], ["O", 0.2066, 0.7846, 0.5671], ["O", 0.5985, 0.7712, 0.5842], ["Hf", 0.671, 0.6647, 0.9167], ["O", 0.8783, 0.0132, 0.8438], ["O", 0.1486, 0.1425, 0.8053], ["Hf", 0.8681, 0.1118, 0.6508], ["Hf", 0.3728, 0.2029, 0.6186], ["O", 0.8669, 0.9549, 0.6303], ["Hf", 0.737, 0.4868, 0.6564], ["O", 0.1114, 0.7827, 0.8873], ["O", 0.5584, 0.8576, 0.8373], ["O", 0.8888, 0.5396, 0.6593], ["O", 0.4057, 0.0485, 0.9482], ["O", 0.0083, 0.2205, 0.9583], ["O", 0.3139, 0.4947, 0.685], ["Hf", 0.6901, 0.2978, 0.8324], ["Sc", 0.5298, 0.809, 0.7041], ["O", 0.6649, 0.7884, 0.6735], ["O", 0.2176, 0.3405, 0.7171], ["Hf", 0.3455, 0.4105, 0.7366], ["O", 0.2086, 0.5931, 0.5373], ["O", 0.0145, 0.1373, 0.8889], ["Sc", 0.7227, 0.8447, 0.6227], ["O", 0.8692, 0.8606, 0.7304], ["O", 0.5404, 0.0217, 0.5501], ["Hf", 0.0846, 0.04, 0.7609], ["Hf", 0.1705, 0.088, 0.6719], ["O", 0.8383, 0.3703, 0.6413], ["Hf", 0.1969, 0.909, 0.6042], ["O", 0.0168, 0.6353, 0.9567], ["O", 0.3506, 0.1445, 0.7818], ["O", 0.8995, 0.2344, 0.6908], ["O", 0.717, 0.9592, 0.8916], ["Sc", 0.3491, 0.1652, 0.919], ["Hf", 0.9237, 0.5205, 0.9406], ["Hf", 0.8496, 0.1876, 0.7444], ["O", 0.8616, 0.7577, 0.6608], ["O", 0.9303, 0.8081, 0.8374], ["O", 0.4145, 0.6605, 0.9583], ["O", 0.7471, 0.8601, 0.8236], ["O", 0.7705, 0.526, 0.9264], ["Hf", 0.499, 0.8915, 0.583], ["O", 0.8671, 0.5176, 0.815], ["O", 0.3728, 0.1661, 0.8589], ["Hf", 0.2231, 0.827, 0.7257], ["O", 0.8615, 0.9452, 0.9576], ["Hf", 0.6506, 0.057, 0.7332], ["Hf", 0.2648, 0.0621, 0.8325], ["O", 0.6274, 0.0207, 0.9635], ["O", 0.4078, 0.873, 0.894], ["O", 0.0284, 0.9037, 0.7822]]}, "structure_after_r2scan": {"lattice_angstrom": [[13.113, 0.0, 0.0], [0.0, 13.113, 0.0], [0.0, 0.0, 32.423]], "sites_fractional": [["In", 0.9924, 0.9951, 0.4924], ["In", 0.2449, 0.3049, 0.5317], ["In", 0.9559, 0.4656, 0.5186], ["In", 0.2851, 0.7725, 0.5122], ["In", 0.4728, 0.9882, 0.4891], ["In", 0.7511, 0.2663, 0.4964], ["In", 0.494, 0.4897, 0.4951], ["In", 0.7794, 0.7812, 0.5111], ["Sb", 0.1224, 0.3878, 0.4652], ["Sb", 0.3491, 0.1408, 0.4585], ["Sb", 0.139, 0.8707, 0.4555], ["Sb", 0.3769, 0.6372, 0.4537], ["Sb", 0.6172, 0.3702, 0.4459], ["Sb", 0.8773, 0.1373, 0.4501], ["Sb", 0.6337, 0.8741, 0.4553], ["Sb", 0.8717, 0.6218, 0.4632], ["In", 0.0149, 0.2636, 0.406], ["In", 0.2535, 0.0043, 0.4039], ["In", 0.0002, 0.7459, 0.4079], ["In", 0.2454, 0.504, 0.4079], ["In", 0.4853, 0.2336, 0.403], ["In", 0.7515, 0.0019, 0.4039], ["In", 0.5068, 0.7538, 0.4038], ["In", 0.7528, 0.5066, 0.4051], ["Sb", 0.125, 0.125, 0.3539], ["Sb", 0.375, 0.375, 0.3539], ["Sb", 0.125, 0.625, 0.3539], ["Sb", 0.375, 0.875, 0.3539], ["Sb", 0.625, 0.125, 0.3539], ["Sb", 0.875, 0.375, 0.3539], ["Sb", 0.625, 0.625, 0.3539], ["Sb", 0.875, 0.875, 0.3539], ["In", 0.0, 0.0, 0.3033], ["In", 0.25, 0.25, 0.3033], ["In", 0.0, 0.5, 0.3033], ["In", 0.25, 0.75, 0.3033], ["In", 0.5, 0.0, 0.3033], ["In", 0.75, 0.25, 0.3033], ["In", 0.5, 0.5, 0.3033], ["In", 0.75, 0.75, 0.3033], ["Sb", 0.125, 0.375, 0.2528], ["Sb", 0.375, 0.125, 0.2528], ["Sb", 0.125, 0.875, 0.2528], ["Sb", 0.375, 0.625, 0.2528], ["Sb", 0.625, 0.375, 0.2528], ["Sb", 0.875, 0.125, 0.2528], ["Sb", 0.625, 0.875, 0.2528], ["Sb", 0.875, 0.625, 0.2528], ["In", 0.0, 0.25, 0.2022], ["In", 0.25, 0.0, 0.2022], ["In", 0.0, 0.75, 0.2022], ["In", 0.25, 0.5, 0.2022], ["In", 0.5, 0.25, 0.2022], ["In", 0.75, 0.0, 0.2022], ["In", 0.5, 0.75, 0.2022], ["In", 0.75, 0.5, 0.2022], ["Sb", 0.125, 0.125, 0.1517], ["Sb", 0.375, 0.375, 0.1517], ["Sb", 0.125, 0.625, 0.1517], ["Sb", 0.375, 0.875, 0.1517], ["Sb", 0.625, 0.125, 0.1517], ["Sb", 0.875, 0.375, 0.1517], ["Sb", 0.625, 0.625, 0.1517], ["Sb", 0.875, 0.875, 0.1517], ["In", 0.0031, 0.9992, 0.098], ["In", 0.2466, 0.2532, 0.0953], ["In", 0.0089, 0.4948, 0.1001], ["In", 0.2441, 0.7536, 0.1013], ["In", 0.4974, 0.0045, 0.0992], ["In", 0.7556, 0.2425, 0.1029], ["In", 0.4968, 0.4986, 0.1039], ["In", 0.7558, 0.7458, 0.1026], ["Sb", 0.138, 0.3997, 0.041], ["Sb", 0.3883, 0.1335, 0.0431], ["Sb", 0.1424, 0.8833, 0.0433], ["Sb", 0.3942, 0.6423, 0.0565], ["Sb", 0.621, 0.3667, 0.0567], ["Sb", 0.8717, 0.1259, 0.0461], ["Sb", 0.6266, 0.8644, 0.0538], ["Sb", 0.8746, 0.618, 0.0509], ["In", 0.9575, 0.3078, 0.008], ["In", 0.3161, 0.9697, 0.9907], ["In", 0.0197, 0.7315, 0.0058], ["In", 0.3081, 0.5655, 0.9847], ["In", 0.5414, 0.2601, 0.9874], ["In", 0.7496, 0.975, 0.0009], ["In", 0.5349, 0.7376, 0.9929], ["In", 0.7167, 0.5092, 0.0066], ["O", 0.1837, 0.0505, 0.6034], ["O", 0.9843, 0.5545, 0.5714], ["Hf", 0.528, 0.3738, 0.6473], ["O", 0.2117, 0.412, 0.5838], ["O", 0.3978, 0.8809, 0.7224], ["O", 0.5549, 0.0439, 0.8822], ["O", 0.1069, 0.2294, 0.5408], ["O", 0.4313, 0.8613, 0.9732], ["Hf", 0.9464, 0.3816, 0.7986], ["O", 0.215, 0.2884, 0.9072], ["Hf", 0.934, 0.8909, 0.5802], ["Hf", 0.6412, 0.7411, 0.8048], ["O", 0.8484, 0.4051, 0.9726], ["Hf", 0.8552, 0.8906, 0.8901], ["Hf", 0.4734, 0.587, 0.7648], ["Hf", 0.1189, 0.6434, 0.8921], ["O", 0.9091, 0.1997, 0.5944], ["O", 0.8019, 0.6845, 0.7784], ["O", 0.4733, 0.7046, 0.8023], ["O", 0.986, 0.7474, 0.5733], ["O", 0.6898, 0.2069, 0.7409], ["O", 0.4914, 0.8531, 0.6486], ["O", 0.2376, 0.9259, 0.6691], ["Hf", 0.8614, 0.6671, 0.8426], ["O", 0.8369, 0.2548, 0.8017], ["O", 0.6237, 0.3706, 0.8782], ["O", 0.0974, 0.4158, 0.7928], ["O", 0.3186, 0.5457, 0.7685], ["Hf", 0.6504, 0.9818, 0.8313], ["Hf", 0.8852, 0.1625, 0.8558], ["Hf", 0.1766, 0.5481, 0.793], ["O", 0.0171, 0.014, 0.5571], ["O", 0.997, 0.2766, 0.7567], ["Hf", 0.1072, 0.6548, 0.5805], ["O", 0.1024, 0.7649, 0.7092], ["O", 0.8826, 0.9004, 0.5198], ["Hf", 0.5199, 0.9366, 0.9277], ["O", 0.9418, 0.0713, 0.7681], ["O", 0.2445, 0.0709, 0.8934], ["O", 0.1319, 0.1551, 0.723], ["Hf", 0.0618, 0.2791, 0.9049], ["O", 0.5573, 0.5772, 0.8992], ["O", 0.2235, 0.645, 0.9384], ["Hf", 0.8908, 0.6507, 0.6138], ["O", 0.4062, 0.3967, 0.8603], ["O", 0.0491, 0.8808, 0.628], ["Hf", 0.5107, 0.4411, 0.9113], ["Hf", 0.9669, 0.0651, 0.9447], ["O", 0.7304, 0.6035, 0.6116], ["Sc", 0.3792, 0.618, 0.6561], ["O", 0.2792, 0.7106, 0.6876], ["Hf", 0.3051, 0.5293, 0.5679], ["O", 0.3731, 0.4298, 0.5303], ["Hf", 0.8778, 0.9233, 0.7898], ["Hf", 0.7805, 0.2956, 0.5914], ["O", 0.3738, 0.9626, 0.8138], ["O", 0.2473, 0.7929, 0.7866], ["O", 0.2878, 0.3428, 0.7851], ["Hf", 0.7369, 0.3677, 0.9263], ["Hf", 0.1118, 0.8146, 0.8221], ["O", 0.6453, 0.8031, 0.7468], ["O", 0.4632, 0.3272, 0.7044], ["O", 0.0891, 0.4549, 0.6672], ["O", 0.7273, 0.1675, 0.6258], ["O", 0.6638, 0.6389, 0.9779], ["O", 0.0669, 0.9747, 0.7052], ["O", 0.837, 0.3638, 0.5377], ["O", 0.3346, 0.2023, 0.562], ["Sc", 0.9454, 0.4034, 0.683], ["Hf", 0.575, 0.6231, 0.5901], ["O", 0.804, 0.7823, 0.5778], ["O", 0.5131, 0.0358, 0.7049], ["O", 0.6362, 0.9714, 0.6076], ["Hf", 0.4131, 0.2836, 0.8137], ["O", 0.6103, 0.4243, 0.9585], ["O", 0.9951, 0.9433, 0.9046], ["O", 0.9686, 0.5953, 0.8805], ["O", 0.5833, 0.5629, 0.5379], ["O", 0.523, 0.5287, 0.6398], ["O", 0.0304, 0.4216, 0.9242], ["O", 0.7939, 0.0666, 0.7023], ["O", 0.4614, 0.0558, 0.6163], ["O", 0.7072, 0.6566, 0.8503], ["O", 0.1045, 0.66, 0.824], ["Hf", 0.4154, 0.0232, 0.7577], ["Sc", 0.592, 0.3364, 0.7434], ["O", 0.3181, 0.1089, 0.6698], ["O", 0.8354, 0.118, 0.9132], ["O", 0.452, 0.2825, 0.9356], ["Hf", 0.0586, 0.1478, 0.5854], ["O", 0.5577, 0.2598, 0.8027], ["O", 0.6958, 0.401, 0.7849], ["O", 0.3596, 0.4685, 0.9369], ["O", 0.1197, 0.5757, 0.7395], ["O", 0.0179, 0.0972, 0.6453], ["O", 0.4145, 0.8653, 0.5272], ["O", 0.1725, 0.2309, 0.6342], ["Hf", 0.7718, 0.7437, 0.7144], ["Hf", 0.2096, 0.3749, 0.6451], ["O", 0.3664, 0.3466, 0.6343], ["O", 0.6221, 0.5943, 0.776], ["O", 0.6598, 0.3923, 0.6111], ["O", 0.5557, 0.036, 0.7826], ["O", 0.9908, 0.2984, 0.8498], ["Hf", 0.7671, 0.5296, 0.7649], ["O", 0.4129, 0.6284, 0.5916], ["Hf", 0.6815, 0.1057, 0.9123], ["O", 0.2433, 0.986, 0.7513], ["O", 0.805, 0.3005, 0.8789], ["O", 0.4754, 0.4296, 0.7695], ["O", 0.2264, 0.5962, 0.6202], ["Hf", 0.3958, 0.9698, 0.6621], ["O", 0.6833, 0.2119, 0.5504], ["Hf", 0.1503, 0.6122, 0.6815], ["O", 0.7097, 0.1415, 0.8482], ["O", 0.6007, 0.796, 0.9317], ["O", 0.5223, 0.2356, 0.6174], ["O", 0.878, 0.4334, 0.7394], ["O", 0.4738, 0.6515, 0.709], ["O", 0.1712, 0.9525, 0.8404], ["Hf", 0.3914, 0.8138, 0.8315], ["O", 0.1938, 0.5175, 0.8631], ["Hf", 0.3365, 0.7603, 0.9256], ["O", 0.3482, 0.9041, 0.6044], ["O", 0.8219, 0.7422, 0.9008], ["O", 0.305, 0.7201, 0.8661], ["O", 0.2412, 0.8721, 0.945], ["O", 0.6428, 0.4052, 0.6923], ["Hf", 0.1516, 0.2752, 0.7618], ["O", 0.7452, 0.0112, 0.778], ["O", 0.0467, 0.6631, 0.6399], ["O", 0.7464, 0.5917, 0.7072], ["Hf", 0.604, 0.1169, 0.5906], ["Hf", 0.2798, 0.4187, 0.8911], ["Hf", 0.1489, 0.9514, 0.9075], ["Hf", 0.9939, 0.8476, 0.6852], ["O", 0.6762, 0.2335, 0.9493], ["O", 0.1093, 0.0309, 0.9587], ["O", 0.1873, 0.7916, 0.5649], ["O", 0.5897, 0.7762, 0.5826], ["Hf", 0.6753, 0.6654, 0.915], ["O", 0.8822, 0.0084, 0.8426], ["O", 0.158, 0.151, 0.8025], ["Hf", 0.8628, 0.111, 0.6477], ["Hf", 0.3703, 0.1929, 0.6183], ["O", 0.8469, 0.9595, 0.6239], ["Hf", 0.7383, 0.489, 0.6542], ["O", 0.1158, 0.7932, 0.8855], ["O", 0.5558, 0.8575, 0.8303], ["O", 0.8888, 0.5405, 0.6569], ["O", 0.4105, 0.0482, 0.9454], ["O", 0.9986, 0.2227, 0.9567], ["O", 0.299, 0.502, 0.6832], ["Hf", 0.6917, 0.2947, 0.8303], ["Sc", 0.5329, 0.7945, 0.7019], ["O", 0.6691, 0.7821, 0.6716], ["O", 0.2232, 0.329, 0.7105], ["Hf", 0.3449, 0.4073, 0.7299], ["O", 0.2079, 0.6059, 0.5351], ["O", 0.0177, 0.1339, 0.8884], ["Sc", 0.7144, 0.8502, 0.6201], ["O", 0.877, 0.8542, 0.7305], ["O", 0.5425, 0.0256, 0.5444], ["Hf", 0.096, 0.0362, 0.7626], ["Hf", 0.1593, 0.0834, 0.67], ["O", 0.836, 0.3721, 0.6402], ["Hf", 0.198, 0.9033, 0.6072], ["O", 0.0228, 0.6388, 0.9539], ["O", 0.3645, 0.1533, 0.7802], ["O", 0.9002, 0.2339, 0.6882], ["O", 0.7194, 0.9575, 0.89], ["Sc", 0.3541, 0.1694, 0.918], ["Hf", 0.9299, 0.5277, 0.9347], ["Hf", 0.8586, 0.1849, 0.7424], ["O", 0.87, 0.7586, 0.6606], ["O", 0.9385, 0.8033, 0.8348], ["O", 0.4217, 0.6635, 0.9576], ["O", 0.7521, 0.8544, 0.8222], ["O", 0.7791, 0.5283, 0.9181], ["Hf", 0.4951, 0.9025, 0.5817], ["O", 0.871, 0.5169, 0.8142], ["O", 0.3681, 0.1881, 0.8571], ["Hf", 0.2417, 0.834, 0.7256], ["O", 0.8608, 0.9439, 0.957], ["Hf", 0.6546, 0.0632, 0.7326], ["Hf", 0.2731, 0.0741, 0.8322], ["O", 0.6297, 0.0226, 0.961], ["O", 0.4181, 0.8627, 0.8897], ["O", 0.038, 0.8982, 0.7802]]}, "definitions": "The barrier for holes is the channel's valence edge less the insulator's, and that for electrons is the insulator's conduction edge less the channel's. By our own rule, the glass's valence edge passes over one filled level for every 20 anions, which in oxides usually puts it 0.2 to 0.7 eV under the highest, and with nitrogen can put it further. Its conduction edge passes over up to as many empty levels that are spread over fewer than ten atoms.", "notes_on_the_results": {"caveats": ["The channel has next to no gap in this calculation, and any that the real one has would lower the barrier for electrons."]}, "run_times": ["r²SCAN and HSE06 on the channel's crystal in our DFT code (8 atoms): 59 s on 16 vCPUs (AMD EPYC).", "melt, quench and vibrations of the glass with PET-MAD, 6 runs (106 atoms): 2,211 to 2,326 s each on 4 vCPUs (AMD EPYC).", "r²SCAN relaxation of the glass in our DFT code, 6 runs (106 atoms): 157 to 809 s each on 16 vCPUs (AMD EPYC, Intel Xeon).", "levels of the glass in our DFT code, once with HSE06 and twice with dielectric-dependent PBE0, 6 runs (106 atoms): 526 to 819 s each on 16 vCPUs (AMD EPYC, Intel Xeon).", "melt and quench of the insulator on the channel with PET-MAD, 10 runs (277 atoms): 789 to 1,779 s each on 16 vCPUs (AMD EPYC, Intel Xeon).", "r²SCAN relaxation of the stack in our DFT code, 10 runs (277 atoms): 700 to 1,486 s each on 16 vCPUs (AMD EPYC, Intel Xeon)."]}